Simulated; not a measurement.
{"formula": "Mg3Pt2Hg", "space_group": "P4/mmm", "property": "relaxed structure and formation energy", "method": {"name": "r²SCAN", "program": "our DFT code", "known_error": "On alloys and other crystals with few anions or none in our tests, it missed measured formation enthalpies by 0.05 eV per atom and volumes by 1.5% on average. Its competing phases and elements may have used any of our builds. Put on one zero, their energies agreed within 0.13 meV per atom in nine of ten, but about one magnetic run in fifty ended in another state."}, "notes": ["A learned potential took the relaxation's first steps, and DFT finished it. No distortion of lower symmetry was looked for, except any that an order of spins or orbitals brings, so the crystal may be unstable against one.", "The values with spin–orbit coupling rest on a further run, with no atom moved. All the others leave it out. In our tests on six compounds, our DFT code and VASP differed by 0.01 eV per atom on average in the coupling's effect on the formation energy.", "The hull is built from a list of measured and predicted phases of these elements, in the same method. Most of those were relaxed by a learned potential and then loosely by DFT, which in a few left the potential's cell as it was.", "In our tests the cohesive energies of 22 transition metals missed by 0.4 eV per atom on average, and a compound carries its elements' errors in proportion.", "The states at the Fermi level are averaged over about 0.1 eV.", "A label such as Mg1 counts that element's sites, in the structure's order.", "The formation energy is relative to hcp Mg, fcc Pt and solid Hg.", "Our list of phases has no other structure of this formula, so none was compared."], "structure": {"cell": {"a": 3.057, "c": 10.99}, "sites": [["Mg", "1a", 0, 0, 0], ["Mg", "2g", 0, 0, 0.3024], ["Pt", "2h", 0.5, 0.5, 0.1546], ["Hg", "1d", 0.5, 0.5, 0.5]], "relaxed_in": "r²SCAN", "before_relaxation": {"source": "a calculated one, made by putting other elements into a structure from the Materials Project or the Crystallography Open Database and relaxing it with the learned potential PET-OMat", "space_group": "P4/mmm", "cell": {"a": 3.097, "c": 11.106}, "sites": [["Mg", "1a", 0, 0, 0], ["Mg", "2g", 0, 0, 0.2994], ["Pt", "2h", 0.5, 0.5, 0.1535], ["Hg", "1d", 0.5, 0.5, 0.5]]}}, "values": {"formation_energy_eV_per_atom": -0.684, "energy_above_hull_meV_per_atom": 4, "cohesive_energy_eV_per_atom": 3.51, "band_gap_eV": 0.0, "states_at_fermi_level_per_eV_per_atom": 0.26, "unenhanced_sommerfeld_coefficient_mJ_per_K2_per_mol_of_atoms": 0.62, "density_g_per_cm3": 10.73, "volume_Å3_per_atom": 17.12, "magnetic_order": "none", "formation_energy_with_spin_orbit_eV_per_atom": -0.674, "band_gap_with_spin_orbit_eV": 0.0, "states_at_fermi_level_with_spin_orbit_per_eV_per_atom": 0.27, "dimensions_of_bonding": 3, "is_polar": false, "nearest_neighbours_Å": {"Mg–Pt": 2.7, "Hg–Hg": 3.06}, "neighbours": {"Mg1": "8 Pt at 2.75 Å and 4 Mg at 3.06 Å", "Mg2": "4 Pt at 2.70 Å, 4 Mg at 3.06 Å and 4 Hg at 3.06 Å", "Pt": "8 Mg (4 at 2.70 and 4 at 2.75 Å) and 4 Pt at 3.06 Å", "Hg": "4 Hg at 3.06 Å and 8 Mg at 3.06 Å [cuboctahedron]"}, "shortest_distances_of_other_pairs_Å": {"Pt–Hg": 3.8}, "lowest_mixture_of_other_formulas": [{"formula": "Mg2PtHg", "space_group": "P4/mmm", "share_of_atoms": 0.667, "formation_energy_eV_per_atom": -0.577, "structure_is_from": "Alexandria"}, {"formula": "MgPt", "space_group": "P4/mmm", "share_of_atoms": 0.333, "formation_energy_eV_per_atom": -0.912, "structure_is_by_analogy": true}], "energy_above_that_mixture_meV_per_atom": 4}, "notes_on_the_results": {"notes": ["No lower state came from starting with parallel spins."]}, "run_times": {"relaxation_and_ground_state": ["Our DFT code, r²SCAN single point, 5 runs (6 atoms): from 4 s (324 k-points, light settings) to 26 s (324 k-points, spin-polarised, light settings) on 4 vCPUs, summing to 64 s.", "Our DFT code, r²SCAN relaxation, 2 runs (6 atoms): 14 s (392 k-points, 4 steps) and 17 s (864 k-points, 6 steps) on 4 vCPUs (Intel Xeon 6975P-C).", "Our DFT code, r²SCAN single point with band energies (6 atoms, 486 k-points, bands at 207 k-points): 22 s on 4 vCPUs (Intel Xeon Platinum 8488C).", "Our DFT code, r²SCAN single point with density of states (6 atoms, 200 k-points, 1,600-point k-mesh for the density of states): 17 s on 4 vCPUs (Intel Xeon Platinum 8259CL).", "Our DFT code, r²SCAN+SOC single point with density of states (6 atoms, 200 k-points, 1,600-point k-mesh for the density of states): 28 s on 4 vCPUs (Intel Xeon Platinum 8488C).", "Together these used 11 vCPU-minutes."]}}